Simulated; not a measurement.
{"material": "amorphous SiO₂/largely crystalline HfO₂ with an oxide layer of Ta", "family": "dipole layers between amorphous silica and largely crystalline hafnia", "design": {"dopant": "Ta", "codopant": null, "share": 50}, "added_cations_1e14_per_cm2": {"Ta": 7.26}, "method": "Learned potentials made this structure. NEP89 quenched the two films, and PET-MAD relaxed them, and then, with every mass set to 25 u, melted the middle of the stack at 5000 K, held it at 3200 K for 4.5 ps, cooled it to 1400 K in 9 ps and then to 100 K, and relaxed it. r²SCAN at 500 eV (PAW, Γ point, dipole correction) then relaxed it for up to 12 steps, towards 0.12 eV/Å. Atoms tagged 0 stayed where the potentials put them, and those tagged 2 moved as one body. The undoped stacks' and crystalline oxides' values were calculated beforehand in the DFT code, with the same PAW files. A threshold shift is the vacuum step of a blank, which is the same stack with a layer of HfO₂, less this stack's.", "check_against_measurements": "This method missed its check: for six elements, differences between mean shifts were 0.32 V off, where 0.25 was allowed and predicting no change gives 0.44. That supports a large change's direction, and not its size. The other quantities are unchecked.", "limits": "There is no silicon channel, gate metal or fixed charge, and the layer was put at the interface by hand. The potentials have no explicit long-range electrostatics. PET-MAD's energies favour large dipoles more than r²SCAN's do, so it probably exaggerates differences between layers. The slab's free faces can set its gap. The melt's height is fixed by an assumed volume for each oxide, which the added thickness mostly repeats.", "note": "This is one small glass. Its step scatters from glass to glass by 0.6 to 1.2 V, depending on the layer, so only the mean of many is a prediction. A state's shares are as the DFT code divides it among the atoms, and another division would give other shares.", "zero_of_the_shifts": "The blank only adds HfO₂ to HfO₂, which should shift nothing, yet its vacuum step lies 0.26 ± 0.05 V from that of the stack with no layer, for an unknown cause. So the zero of these shifts is unsure by about that much, and those from the blank were mostly more negative than the measured ones. This layer's mean shift is negative from the blank and positive from the stack with no layer, so the calculation doesn't show which way it moves a threshold.", "threshold_shift_of_all_cells_V": {"mean": -0.119, "standard_error": 0.067, "cells": 127, "mean_from_the_stack_with_no_layer": 0.142}, "r2SCAN": {"vacuum_step_hafnia_less_silica_eV": -0.819, "slab_gap_eV": 3.545, "highest_filled_state_shares": {"O": 0.95, "Si": 0.0, "Hf": 0.05, "Ta": 0.0}, "lowest_empty_state_shares": {"O": 0.35, "Si": 0.0, "Hf": 0.07, "Ta": 0.59}, "threshold_shift_V": -0.706, "largest_force_left_eV_per_angstrom": 0.104, "dopants": {"Ta": {"effective_coordination_number": 5.14, "oxygen_bond_angstrom": 1.94, "share_of_its_oxygens_on_Si": 0.07, "share_of_its_oxygens_on_Hf": 0.62}}, "Si_O_Si_bridges": 46, "oxygens_on_one_Si": 4, "O_O_bonds": 0}, "structure_from_the_learned_potentials": {"cell_angstrom": [10.5, 10.5, 30.0], "elements": "O Si Si O O O Si O O O O Si O Si Si O Si Si O O O Si Si O O O O O O O O O Si O O O Si Si O O O Si O O O O Si O Si O Si O O O O Si O O Si Si O O Si Si O O Si O Si O O O Hf O O Hf O O Hf O O O Hf Hf Hf O O Hf O O Hf O O Hf O O O Hf O O O O O O Hf Hf O O O O O O O O O O O Hf Hf O O O O O O Hf Hf O O Hf O O Hf Hf Hf O O O O Hf O Hf Hf Hf O O O Ta O O O O Ta Ta O O O Ta O Ta O O O Ta Ta O O O O O O Ta", "tags": "1101111001111010111110111011011110010100000000110000011001111100100100001221221122211221221112221111111221112112122212211121221222112222211112211111111111111111111111111111", "positions_angstrom": [[1.412, 2.496, 9.794], [1.726, 7.984, 9.44], [0.545, 3.571, 8.951], [0.331, 2.457, 12.283], [0.065, 4.681, 10.06], [8.179, 2.841, 12.058], [4.593, 2.498, 11.636], [4.433, 6.752, 5.364], [5.133, 9.379, 5.86], [8.331, 9.549, 10.625], [4.853, 5.496, 9.594], [10.133, 6.161, 10.547], [8.936, 0.434, 12.764], [8.955, 9.348, 7.001], [5.191, 10.168, 12.124], [5.259, 4.156, 5.42], [0.908, 7.138, 13.12], [8.15, 9.57, 12.262], [1.27, 8.635, 12.618], [4.925, 2.068, 10.076], [7.601, 5.303, 12.616], [8.358, 6.497, 8.254], [2.392, 9.526, 11.845], [4.454, 4.742, 14.965], [3.027, 2.913, 11.794], [4.256, 7.725, 7.802], [8.705, 6.447, 9.844], [10.4, 6.206, 12.175], [6.817, 6.023, 8.178], [4.925, 1.204, 12.559], [8.682, 8.2, 12.86], [9.235, 5.397, 15.721], [5.744, 0.779, 9.487], [9.848, 2.943, 7.977], [9.446, 10.3, 8.215], [3.847, 9.359, 12.555], [4.066, 5.213, 5.798], [1.662, 2.122, 11.375], [5.896, 3.523, 7.83], [5.955, 1.586, 5.905], [10.474, 4.151, 5.687], [6.244, 3.152, 6.284], [1.408, 8.662, 8.038], [2.59, 8.597, 5.797], [10.284, 9.016, 6.075], [8.441, 7.936, 7.574], [7.124, 4.043, 11.73], [9.648, 1.286, 10.406], [6.064, 0.06, 6.518], [7.864, 3.404, 6.098], [1.165, 8.214, 6.505], [2.559, 4.74, 5.35], [1.379, 4.453, 7.854], [7.329, 1.1, 9.39], [1.945, 0.56, 11.699], [1.242, 4.994, 6.302], [0.971, 6.608, 6.333], [2.517, 6.579, 9.377], [9.38, 1.776, 11.94], [8.702, 0.264, 9.596], [5.376, 10.079, 10.513], [7.081, 4.213, 10.107], [9.262, 3.897, 6.762], [3.867, 6.323, 8.591], [2.549, 9.009, 10.332], [5.434, 0.229, 8.018], [4.122, 8.143, 6.203], [0.363, 7.531, 10.117], [6.134, 4.733, 8.892], [9.126, 5.378, 7.404], [7.634, 10.082, 6.361], [3.843, 5.244, 7.397], [3.798, 2.44, 19.193], [5.502, 7.763, 22.833], [5.501, 10.487, 22.639], [0.293, 2.503, 19.332], [9.002, 7.763, 22.831], [7.254, 5.277, 24.594], [0.392, 7.716, 19.354], [6.978, 3.794, 20.91], [9.004, 10.486, 22.64], [0.251, 2.836, 24.644], [9.002, 3.984, 24.221], [8.669, 4.654, 20.634], [0.777, 10.302, 17.245], [3.751, 5.278, 24.594], [9.0, 2.512, 22.831], [3.768, 7.666, 18.986], [3.751, 8.086, 24.646], [7.251, 2.835, 24.65], [9.047, 10.35, 20.403], [5.48, 6.572, 19.194], [6.487, 8.823, 20.262], [9.003, 9.233, 24.223], [0.252, 8.085, 24.646], [0.253, 0.028, 24.597], [4.556, 7.764, 14.898], [1.987, 5.128, 20.528], [2.316, 6.409, 13.461], [1.672, 4.8, 15.754], [7.336, 6.34, 21.012], [5.186, 3.976, 18.708], [7.366, 0.905, 21.041], [0.251, 5.278, 24.594], [2.002, 3.983, 24.221], [8.427, 6.542, 13.916], [3.701, 6.4, 20.978], [2.058, 1.209, 18.95], [7.252, 0.026, 24.596], [10.471, 8.166, 17.235], [3.654, 3.849, 20.691], [9.004, 5.237, 22.637], [2.084, 7.302, 16.082], [2.003, 10.486, 22.639], [5.502, 5.237, 22.638], [5.502, 2.512, 22.834], [3.751, 1.19, 20.981], [5.502, 3.984, 24.221], [7.251, 6.648, 23.121], [0.43, 9.219, 20.718], [10.076, 0.592, 18.601], [0.122, 1.224, 20.953], [2.002, 2.512, 22.832], [4.11, 6.049, 17.067], [3.752, 2.836, 24.647], [3.752, 1.397, 23.122], [5.4, 4.992, 20.56], [7.252, 8.085, 24.648], [2.001, 5.237, 22.638], [2.002, 9.233, 24.222], [0.291, 3.915, 20.732], [3.829, 9.192, 20.312], [0.251, 6.647, 23.12], [5.503, 9.234, 24.223], [0.25, 1.397, 23.121], [2.001, 7.764, 22.83], [3.752, 0.027, 24.598], [8.95, 8.343, 19.603], [2.09, 6.534, 19.011], [2.138, 10.304, 20.466], [0.308, 6.442, 20.934], [7.251, 1.398, 23.123], [3.751, 6.648, 23.12], [5.585, 0.086, 20.45], [8.079, 5.566, 18.8], [7.711, 0.047, 18.68], [7.062, 7.344, 14.985], [8.023, 0.61, 16.97], [1.628, 1.324, 16.2], [5.591, 3.659, 12.13], [6.887, 4.717, 16.63], [6.577, 9.646, 12.75], [3.399, 6.343, 15.063], [5.046, 4.467, 16.825], [6.631, 10.253, 15.944], [10.46, 7.137, 14.46], [10.442, 3.135, 17.16], [1.782, 3.173, 16.697], [1.963, 3.685, 18.641], [7.266, 7.432, 19.318], [7.162, 7.887, 17.469], [10.362, 5.622, 17.949], [5.191, 1.136, 18.844], [5.97, 8.48, 16.121], [0.359, 6.51, 16.367], [7.983, 2.463, 16.788], [3.747, 2.953, 16.928], [9.56, 10.448, 16.158], [8.924, 3.266, 19.09], [1.864, 9.11, 18.63], [4.636, 8.66, 17.451], [8.668, 4.312, 17.354]]}, "structure_after_r2SCAN": {"cell_angstrom": [10.5, 10.5, 30.0], "elements": "O Si Si O O O Si O O O O Si O Si Si O Si Si O O O Si Si O O O O O O O O O Si O O O Si Si O O O Si O O O O Si O Si O Si O O O O Si O O Si Si O O Si Si O O Si O Si O O O Hf O O Hf O O Hf O O O Hf Hf Hf O O Hf O O Hf O O Hf O O O Hf O O O O O O Hf Hf O O O O O O O O O O O Hf Hf O O O O O O Hf Hf O O Hf O O Hf Hf Hf O O O O Hf O Hf Hf Hf O O O Ta O O O O Ta Ta O O O Ta O Ta O O O Ta Ta O O O O O O Ta", "tags": "1101111001111010111110111011011110010100000000110000011001111100100100001221221122211221221112221111111221112112122212211121221222112222211112211111111111111111111111111111", "positions_angstrom": [[1.424, 2.504, 9.794], [1.731, 7.984, 9.438], [0.545, 3.571, 8.951], [0.346, 2.467, 12.28], [0.056, 4.682, 10.05], [8.182, 2.843, 12.053], [4.605, 2.51, 11.628], [4.433, 6.752, 5.364], [5.133, 9.379, 5.86], [8.338, 9.576, 10.614], [4.854, 5.496, 9.592], [10.13, 6.164, 10.533], [8.969, 0.446, 12.752], [8.955, 9.348, 7.001], [5.218, 10.183, 12.12], [5.259, 4.156, 5.42], [0.905, 7.127, 13.093], [8.176, 9.587, 12.251], [1.296, 8.628, 12.62], [4.925, 2.077, 10.066], [7.615, 5.319, 12.565], [8.358, 6.497, 8.254], [2.412, 9.528, 11.846], [4.413, 4.613, 14.888], [3.038, 2.913, 11.796], [4.256, 7.725, 7.802], [8.702, 6.456, 9.841], [10.395, 6.203, 12.153], [6.817, 6.023, 8.178], [4.952, 1.221, 12.547], [8.723, 8.214, 12.824], [9.181, 5.371, 15.634], [5.75, 0.791, 9.481], [9.848, 2.943, 7.977], [9.446, 10.3, 8.215], [3.871, 9.379, 12.549], [4.066, 5.213, 5.798], [1.675, 2.125, 11.374], [5.896, 3.523, 7.83], [5.955, 1.586, 5.905], [10.474, 4.151, 5.687], [6.244, 3.152, 6.284], [1.408, 8.662, 8.038], [2.59, 8.597, 5.797], [10.284, 9.016, 6.075], [8.441, 7.936, 7.574], [7.136, 4.047, 11.709], [9.649, 1.315, 10.39], [6.064, 0.06, 6.518], [7.864, 3.404, 6.098], [1.165, 8.214, 6.505], [2.559, 4.74, 5.35], [1.379, 4.453, 7.854], [7.332, 1.12, 9.368], [1.952, 0.559, 11.689], [1.242, 4.994, 6.302], [0.971, 6.608, 6.333], [2.517, 6.578, 9.374], [9.393, 1.791, 11.931], [8.706, 0.287, 9.587], [5.398, 10.094, 10.511], [7.096, 4.203, 10.087], [9.262, 3.897, 6.762], [3.867, 6.323, 8.591], [2.557, 9.007, 10.332], [5.434, 0.229, 8.018], [4.122, 8.143, 6.203], [0.366, 7.533, 10.108], [6.134, 4.733, 8.892], [9.126, 5.378, 7.404], [7.634, 10.082, 6.361], [3.843, 5.244, 7.397], [3.694, 2.388, 19.117], [5.373, 7.739, 22.748], [5.372, 10.462, 22.555], [0.189, 2.474, 19.233], [8.873, 7.739, 22.747], [7.125, 5.253, 24.509], [0.267, 7.702, 19.297], [6.899, 3.786, 20.837], [8.875, 10.462, 22.555], [0.122, 2.812, 24.559], [8.873, 3.96, 24.136], [8.592, 4.639, 20.552], [0.659, 10.239, 17.134], [3.622, 5.253, 24.51], [8.871, 2.488, 22.747], [3.666, 7.632, 18.938], [3.622, 8.061, 24.562], [7.122, 2.811, 24.565], [8.921, 10.334, 20.312], [5.374, 6.508, 19.105], [6.324, 8.776, 20.124], [8.874, 9.209, 24.138], [0.123, 8.061, 24.561], [0.124, 0.004, 24.512], [4.512, 7.64, 14.836], [1.879, 5.089, 20.44], [2.291, 6.351, 13.401], [1.601, 4.706, 15.655], [7.23, 6.323, 20.93], [5.12, 3.884, 18.641], [7.23, 0.862, 20.959], [0.122, 5.254, 24.51], [1.874, 3.959, 24.136], [8.423, 6.552, 13.877], [3.589, 6.371, 20.888], [1.941, 1.191, 18.872], [7.123, 0.002, 24.512], [10.405, 8.079, 17.17], [3.543, 3.823, 20.61], [8.875, 5.213, 22.552], [2.066, 7.182, 16.059], [1.874, 10.462, 22.555], [5.374, 5.213, 22.553], [5.374, 2.488, 22.749], [3.621, 1.162, 20.9], [5.374, 3.96, 24.136], [7.122, 6.624, 23.036], [0.303, 9.189, 20.658], [9.969, 0.566, 18.474], [-0.006, 1.191, 20.851], [1.874, 2.487, 22.747], [4.046, 5.898, 16.993], [3.623, 2.812, 24.562], [3.623, 1.373, 23.038], [5.299, 4.94, 20.477], [7.124, 8.061, 24.563], [1.872, 5.213, 22.553], [1.873, 9.209, 24.137], [0.199, 3.872, 20.648], [3.686, 9.16, 20.252], [0.122, 6.623, 23.035], [5.374, 9.209, 24.138], [0.122, 1.373, 23.036], [1.872, 7.739, 22.745], [3.623, 0.003, 24.513], [8.825, 8.334, 19.52], [1.972, 6.518, 18.944], [2.0, 10.288, 20.383], [0.159, 6.392, 20.84], [7.122, 1.373, 23.038], [3.622, 6.624, 23.035], [5.455, 0.034, 20.38], [8.022, 5.554, 18.718], [7.611, 0.027, 18.604], [7.036, 7.354, 14.89], [7.948, 0.558, 16.891], [1.521, 1.247, 16.102], [5.6, 3.677, 12.108], [6.828, 4.666, 16.581], [6.607, 9.671, 12.746], [3.362, 6.218, 15.006], [4.992, 4.336, 16.748], [6.522, 10.216, 15.891], [10.461, 7.129, 14.431], [10.361, 3.067, 17.076], [1.707, 3.088, 16.61], [1.872, 3.65, 18.546], [7.157, 7.377, 19.235], [7.075, 7.823, 17.382], [10.298, 5.505, 17.864], [5.059, 1.056, 18.76], [5.893, 8.433, 16.051], [0.326, 6.428, 16.313], [7.926, 2.41, 16.688], [3.656, 2.842, 16.869], [9.451, 10.33, 16.063], [8.821, 3.242, 19.005], [1.736, 9.096, 18.574], [4.536, 8.567, 17.369], [8.611, 4.258, 17.277]]}, "run_times": ["melt and quench of 2 cells with the learned potential PET-MAD, 64 runs (172 atoms): 2,169 to 5,211 s each on 4 vCPUs (AMD EPYC, Intel Xeon).", "r²SCAN relaxation, 128 runs (172 atoms): 123 to 933 s each on 16 vCPUs (AMD EPYC, Intel Xeon).", "HSE06 single point, 4 runs (172 atoms): 501 to 856 s each on 16 vCPUs (AMD EPYC, Intel Xeon)."]}